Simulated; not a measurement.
{"molecule": "GaMe2(OSiMe3)", "what": "The cross section and rate for the ionisation of dimethyl(trimethylsiloxo)gallium by electrons, with its polarisability, in the gas", "formula": "C5H15GaOSi", "ligands": {"Me": "methyl", "OSiMe3": "trimethylsiloxo"}, "about": "Each species is calculated as one molecule in vacuum, in its lowest form found. Molecules are chosen to fill series, and some have never been made.", "series": ["The ions of MMe2(OSiMe3), in the gas", "The ions of Ga(OSiMe3)X2, in the gas", "The ions of GaMe2X, in the gas"], "method": {"structure": "The lowest form found of the neutral, a singlet, from starts that the learned potential OrbMol-v2 proposed. It was relaxed in ωB97X-D3(BJ), in PySCF.", "cross_section": "The binary-encounter-Bethe (BEB) model of Kim and Rudd (Phys. Rev. A 50, 3954), a formula with no fitted constant, on the binding and kinetic energies of Hartree–Fock orbitals from PySCF 2.15.1. Those are in def2-TZVP. The level with the largest share (74%) of the orbital that ωB97X-D3(BJ)'s ion lacks is moved to ωB97M-V's vertical ionisation energy, as is any that lies above that, and the others keep Hartree–Fock's energies, which are often too deep. The rates depend strongly on those levels, so they're rougher than the peak. It's the total over all the ions that a collision gives, but leaves out excitation followed by autoionisation. Orbitals of like energies are listed together. Atoms beyond Ne have that basis uncontracted, and SBKJC core potentials, after Huo and Kim (Chem. Phys. Lett. 319, 576). Ionisation from those cores is left out.", "on_G₀W₀'s_levels": "The same sum, on ωB97X-D3(BJ)'s orbitals in that basis, with their binding energies from PySCF's G₀W₀ (density-fitted, by analytic continuation), and with no level moved. Each estimates a band of the photoelectron spectrum, without spin–orbit coupling, though beyond about 20 eV a real band often breaks up into satellites. Levels that DFT puts deeper than 40 eV only keep DFT's energies, and are marked so. A level's make-up is Löwdin's, in the free atoms' orbitals.", "dipole_and_polarisability": "ωB97M-V without its VV10 term, in PySCF, with all electrons in x2c-TZVPPall and diffuse functions. The polarisability is the electronic part alone, from the dipole in small static fields."}, "checks_against_measurements": ["On 13 measured peak cross sections of main-group molecules (etchants, CO2 and halides of Si, Ga, Ge and Sn), BEB on Hartree–Fock's levels is off by a mean of 1.54 Å² (20.6%), and it misses the limits that were set beforehand (20% in values, 50% in their differences, and 85% of those with the right sign). Its mean signed error is -9.8%, and its largest is 3.71 Å². Its differences between related molecules are 38% off, and 10 of the 11 that are clearly not zero have the right sign. On those 13, BEB on G₀W₀'s levels is off by 22.7%, and misses the limits too. On 7 more (alcohols, oxides of nitrogen and C2H2), which are too few to judge, the two are off by 12.5% and 20.6%, or 16.1% and 19.5% with a rough value for SiMe4.", "The rates, and the cross sections away from the peak, aren't checked.", "On 240 measured photoelectron bands up to 20 eV, of 50 small closed-shell molecules with no metal (matched in order), G₀W₀ is off by a mean of 0.24 eV (1.6%) and at most 1.0 eV, which passes the limit of 3% that was set beforehand. On 58 measured first bands of closed shells, many with heavy atoms, G₀W₀ is off by a mean of 0.15 eV (1.3%) and at most 0.5 eV, which passes the limit of 3% that was set beforehand. Radicals' aren't checked.", "On 16 measured polarisabilities (of hydrides, halides, three metallocenes and OsO4), ωB97M-V is off by a mean of 0.31 Å³ (3.6%), which passes the limit of 6% that was set beforehand, as do its trends. It had no case like this one, so this counts as unchecked."], "vertical_ionisation_energy_eV": {"ωB97M-V": 9.53, "PBE0-D3(BJ)": 9.05, "r²SCAN-D4": 8.74, "B2GP-PLYP-D3(BJ)": 9.53}, "Hartree–Fock_orbitals_[binding_eV,kinetic_eV,electrons]": [[10.6, 39.9, 2, "moved to the ionisation energy"], [11.1, 34.9, 4], [12.7, 40.6, 2], [13.3, 44.3, 4], [14.2, 26.7, 4], [14.6, 26.6, 6], [15.0, 26.2, 8], [15.5, 24.5, 2], [15.6, 29.5, 2], [17.9, 40.9, 2], [24.8, 33.2, 4], [25.1, 37.5, 4], [25.9, 30.3, 2], [31.5, 342.5, 10], [34.8, 98.3, 2], [122.7, 166.7, 6], [178.7, 88.6, 2], [304.7, 435.9, 10], [558.0, 794.4, 2]], "BEB_cross_section_Å²": {"10 eV": 0.0594, "12 eV": 0.508, "15 eV": 1.97, "20 eV": 7.06, "30 eV": 14.2, "50 eV": 20.3, "70 eV": 21.6, "100 eV": 21.2, "200 eV": 17.0, "500 eV": 10.1, "1000 eV": 6.23}, "its_peak": {"eV": 76, "Å²": 21.7}, "BEB_rate_coefficient_for_Maxwellian_electrons_m³_per_s": {"kT = 2 eV": {"value": 3.5e-16, "with_the_methods'_highest_and_lowest_ionisation_energies": [3.5e-16, 4.5e-16]}, "kT = 3 eV": {"value": 3.3e-15, "with_the_methods'_highest_and_lowest_ionisation_energies": [3.3e-15, 3.7e-15]}, "kT = 5 eV": {"value": 2.4e-14, "with_the_methods'_highest_and_lowest_ionisation_energies": [2.4e-14, 2.6e-14]}, "kT = 10 eV": {"value": 1.4e-13, "with_the_methods'_highest_and_lowest_ionisation_energies": [1.4e-13, 1.4e-13]}}, "on_G₀W₀'s_levels": {"G₀W₀_levels_[binding_eV,kinetic_eV,electrons,make-up]": [[9.8, 47.2, 2, "57% C 2p, 27% O 2p"], [10.1, 41.1, 2, "52% C 2p, 29% O 2p"], [10.4, 34.9, 2, "68% C 2p"], [11.7, 45.2, 2, "42% C 2p, 30% O 2p"], [11.8, 44.8, 2, "52% O 2p, 25% C 2p"], [12.1, 44.4, 2, "45% O 2p, 31% C 2p"], [13.4, 27.3, 4, "58% C 2p, 38% H 1s"], [13.8, 27.3, 6, "59% C 2p, 37% H 1s"], [14.1, 26.1, 8, "57% C 2p, 32% H 1s"], [14.5, 26.4, 4, "54% C 2p, 24% H 1s"], [16.2, 40.5, 2, "42% O 2p, 24% C 2p"], [21.8, 34.4, 4, "51% C 2s, 38% H 1s"], [22.0, 46.6, 2, "49% C 2s, 37% H 1s"], [22.2, 52.8, 2, "47% C 2s, 36% H 1s"], [22.7, 33.6, 2, "48% C 2s, 33% H 1s"], [25.8, 340.7, 10, "96% Ga 3d"], [29.1, 83.5, 2, "71% O 2s"], [104.9, 165.6, 6, "100% Ga 3p", "DFT's"], [155.8, 87.9, 2, "99% Ga 3s", "DFT's"], [278.8, 435.5, 10, "99% C 1s", "DFT's"], [521.7, 793.8, 2, "100% O 1s", "DFT's"]], "BEB_cross_section_Å²": {"10 eV": 0.0192, "12 eV": 0.674, "15 eV": 3.02, "20 eV": 8.75, "30 eV": 16.6, "50 eV": 23.0, "70 eV": 24.2, "100 eV": 23.6, "200 eV": 18.8, "500 eV": 11.2, "1000 eV": 6.88}, "its_peak": {"eV": 74, "Å²": 24.3}, "BEB_rate_coefficient_for_Maxwellian_electrons_m³_per_s": {"kT = 2 eV": 4.7e-16, "kT = 3 eV": 4.3e-15, "kT = 5 eV": 3e-14, "kT = 10 eV": 1.7e-13}, "agreement": "Its first level, at 9.81 eV, is 3% above ωB97M-V's vertical ionisation energy. Its peak is 12% above that on Hartree–Fock's levels, and its rate at kT = 3 eV is 31% above theirs."}, "in_ωB97M-V": {"dipole_moment_D": 1.56, "mean_polarisability_Å³": 17.6}, "atoms_in_ωB97X-D3(BJ)_Å": "Ga 0.000 0.000 0.000; C -1.556 1.010 0.616; H -2.272 0.392 1.178; H -1.227 1.840 1.262; H -2.076 1.459 -0.245; C 0.475 -1.883 0.277; H 1.562 -2.006 0.397; H 0.173 -2.472 -0.605; H -0.032 -2.310 1.155; C 3.888 0.358 -0.410; Si 2.569 0.661 -1.707; C 3.046 2.134 -2.751; C 2.429 -0.859 -2.795; O 1.133 0.982 -0.984; H 3.640 -0.511 0.221; H 4.866 0.161 -0.877; H 3.999 1.234 0.250; H 2.287 2.327 -3.527; H 4.013 1.971 -3.254; H 3.132 3.041 -2.132; H 3.375 -1.052 -3.326; H 1.639 -0.730 -3.554; H 2.189 -1.757 -2.204", "run_times": ["ωB97X-D3(BJ) relaxations of a neutral species, with its vibrations, and its single points in four functionals and with spin–orbit coupling, and its ions at that structure, its Hartree–Fock orbitals and its dipole in small fields, in PySCF (23 atoms): 1,262 s on 8 vCPUs (AMD EPYC).", "ωB97X-D3(BJ) single points of a neutral and its cation, with the neutral's Hartree–Fock orbitals and G0W0 levels, in PySCF (23 atoms): 221 s on 8 vCPUs (AMD EPYC)."]}